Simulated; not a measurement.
{"formula": "Y2ScN3", "space_group": "P-3m1", "property": "point defect", "of": {"defect": "interstitial Y"}, "method": {"name": "DD-RSH-CAM supercell at one k-point, with the atoms held where r²SCAN left them after a search in PBEsol, and corrected for its size", "program": "VASP 6.6.1, with our DFT code for the band gap and the permittivities, and pydefect 0.10.1 for the correction", "known_error": "This sort of defect wasn't checked systematically, but donors' levels deeper than 0.1 eV were 0.4 eV from measured ones on average, and anion vacancies' 0.2 eV."}, "notes": ["Charges from +3 to +1 were calculated, in a supercell of 54 atoms whose images lie 10.1 Å apart. There, at one mean-value k-point, away from Γ, VASP relaxed six defect structures with PBEsol, and then, with r²SCAN, the best at each charge that the defect held. A relaxation stops, often at its first step in the second functional, once it is predicted to gain under 4 meV more in the first or 8 meV in the second, and that gain is counted. One that runs out of steps may have up to 50 meV left. The size correction (after Kumagai and Oba) uses a static permittivity of 67 to 70 by axis.", "Only its likeliest places were calculated, so a lower one may have been missed. Only the nearest neighbours are listed, so longer bonds may be left out.", "A shallow level's depth isn't the hybrid's own, since the model takes its mass and permittivity from the study in r²SCAN."], "caution": "Some of these results are doubtful; see the notes after them.", "structure": {"cell": {"a": 3.373, "c": 8.256}, "sites": [["Y", "2d", "1/3", "2/3", 0.3266], ["Sc", "1a", 0, 0, 0], ["N", "1b", 0, 0, 0.5], ["N", "2d", "1/3", "2/3", 0.8458]], "relaxed_in": "r²SCAN", "starting_structure": "a calculated one from the Open Quantum Materials Database"}, "values": {"host_band_gap_eV": 0.99, "stable_charges": [3, 2, 1, 0], "further_charges_may_be_stable": true, "transition_levels": [{"charges": "+3/+2", "above_valence_band_eV": 0.99, "below_conduction_band_eV": 0.0, "kind": "shallow donor"}, {"charges": "+2/+1", "above_valence_band_eV": 0.99, "below_conduction_band_eV": 0.0, "kind": "shallow donor"}, {"charges": "+1/0", "above_valence_band_eV": 0.99, "below_conduction_band_eV": 0.0, "kind": "shallow donor"}]}, "ground_state": {"method": "r²SCAN", "program": "our DFT code", "energy_above_hull_meV_per_atom": 51, "magnetic_order": "none"}, "notes_on_the_results": {"notes": ["VASP then ran DD-RSH-CAM on two of the defect's structures and on the perfect cell, with the atoms held. Those are the states that were stable in r²SCAN or might become so, and the hybrid hasn't tested any other charge. The valence-band top is the perfect cell's highest level, moved by r²SCAN's step from its k-point to the true top, and the gap of 1.0 eV is DD-RSH-CAM's by our DFT code. DD-RSH-CAM's share of exact exchange falls from 100% at short range to 10% at long range, which is the inverse of the crystal's electronic permittivity, and is half way between at 0.3 Å.", "As the Fermi level rises through the gap, the defect's charge goes from +3 to +2, then +1, then 0. (+3/+2) is shallow: no deeper state of its electron was found, and a hydrogen-like model with a calculated band mass of 0.24 free-electron masses binds it by under 0.01 eV. (+2/+1) is shallow: no deeper state of its electron was found, and a hydrogen-like model with a calculated band mass of 0.24 free-electron masses binds it by under 0.01 eV. (+1/0) is shallow: no supercell had that charge, and a hydrogen-like model with a calculated band mass of 0.24 free-electron masses binds it by under 0.01 eV. No negative state was found to be stable in the gap.", "Counting from the valence-band top, the study from r²SCAN's energies, in HSE06's gap of 1.0 eV, has (+3/+2) shallow, under 0.01 eV from the conduction-band bottom by a hydrogen-like model; (+2/+1) shallow, under 0.01 eV from the conduction-band bottom by a hydrogen-like model; (+1/0) shallow, under 0.01 eV from the conduction-band bottom by a hydrogen-like model.", "At a charge of +3, it has 4 N at 2.07 to 2.16 Å.", "In DD-RSH-CAM some of the charge is in a band at a charge of +2, so that state is left out.", "No run was made at a charge of 0, so a deeper state there isn't ruled out. No run was made at a negative charge, since the search stops where PBEsol shows no level of the defect's own for more electrons, so such a state isn't ruled out.", "These further numbers aren't settled. A state at a charge of +2 isn't counted, since some of the charge is in a band. If it is counted, then by DD-RSH-CAM's own states, at +3 and +2, (+3/+2) lies 0.79 eV inside the conduction band. The energy of so spread an electron depends on the cell. At its one k-point, the perfect crystal's lowest empty level lies 1.36 eV above the conduction-band bottom, and the electron gains up to 0.21 eV by exchange with itself.", "The remaining notes are on the crystal's structure and ground state.", "In r²SCAN, a gap as narrow as this crystal's is often half the real one, or less."]}, "run_times": {"this_property": ["Our DFT code, r²SCAN DFPT permittivity and Born charges with their ground state (6 atoms, 243 k-points, 1,125-point k-mesh for the density and further k-points of its own for the field's response): 1.8 min on 4 vCPUs (AMD EPYC).", "Our DFT code, RPA@r²SCAN dielectric matrix at one q-point with its ground state (6 atoms, 9 k-points, 730 empty bands, 150 eV screening cutoff): 7 s on 4 vCPUs (AMD EPYC).", "Our DFT code, DD-RSH-CAM single point (6 atoms, 243 k-points): 25 s on 16 vCPUs (AMD EPYC).", "Our DFT code, DD-RSH-CAM's screened stand-in single point with band energies (6 atoms, 243 k-points, bands at 1 k-point): 35 s on 16 vCPUs (AMD EPYC).", "Our DFT code, r²SCAN single point (6 atoms, 144 k-points): 4 s on 4 vCPUs (Intel Xeon 6975P-C).", "Our DFT code, HSE06 single point with band energies (6 atoms, 243 k-points, bands at 1 k-point): 21 s on 16 vCPUs (AMD EPYC).", "Our DFT code, r²SCAN single point with band energies (6 atoms, 243 k-points, bands at 4 k-points): 7 s on 4 vCPUs (Intel Xeon Platinum 8488C).", "Our DFT code, r²SCAN DFPT Γ-point phonons, permittivity and Born charges with their ground state (6 atoms, 243 k-points, 1,125-point k-mesh for the density and further k-points of its own for the field's response): 87 s on 4 vCPUs (AMD EPYC 9R45).", "pydefect, finite-size charge corrections, 9 runs: 2 to 3 s each on 4 vCPUs, summing to 19 s.", "Its runs, timed or not, include those on the perfect crystal, and the semilocal search for the defect's structures."]}}